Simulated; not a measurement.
{"formula": "Ca3Ru4Ge4", "space_group": "I-43m", "property": "optical response and colour of a metal", "method": {"name": "r²SCAN", "program": "dft", "known_error": "In our tests on 21 metals, its reflectance near 633 nm missed the measured one by 4 percentage points in the median, but by 19 to 28 in copper, TiN and AuAl₂, and in an earlier test by 38 in VN."}, "notes": ["The spectrum is that of independent particles, without local fields or spin–orbit coupling. The free electrons' damping isn't calculated, but taken as 0.1 eV. The transitions between bands are smeared by 0.1 eV, and their lifetimes, which would smooth peaks and dips, are left out.", "A reflectance is a flat surface's at normal incidence, and the colour is that of its mirror reflection in daylight. They and ε are means over polarisations. The film is free-standing and has that mean ε, and the sunlight is AM1.5G. The sphere is far smaller than the wavelength, and a value for a range is a mean over photon energy. The dip is the lowest clear local minimum from 390 to 750 nm, and its place is only rough.", "The lowest plasmon is taken as the first energy at which ε₁ rises through zero with an ε₂ under 2, or under 5 if that zero is sharp. The strongest peak of energy loss can lie far higher. Over 8 eV ε₁ often grazes zero, so the plasmon can be many eV wide, and another zero could have counted. Its energy hasn't been tested against measurement."], "values": {"unscreened_plasma_energy_of_free_electrons_eV": 2.0, "lowest_plasmon_eV": 13.78, "interband_onset_eV": null, "reflectance_percent": {"450 nm": 36, "550 nm": 45, "633 nm": 43, "650 nm": 43}, "permittivity_at_633_nm": {"ε1": 1.2, "ε2": 11}, "dip_in_reflectance": {"wavelength_nm": 480, "reflectance_percent": 33}, "interband_ε2": {"0.5 eV": 52, "0.75 eV": 55, "1 eV": 30, "1.25 eV": 30, "1.5 eV": 17, "2 eV": 12, "3 eV": 12, "5 eV": 11}, "colour_CIELAB": {"L*": 71, "a*": 0, "b*": 8, "C*": 8}, "sunlight_absorbed_by_an_opaque_piece_percent": 48, "daylight_through_a_10_nm_film_percent": 38, "absorption_of_a_small_sphere_in_water_um2_per_um3": {"400 to 700 nm": 19, "700 to 1350 nm": 7.1}, "mean_interband_ε2_from_800_to_2500_nm": 37}, "structure": {"cell": {"a": 7.559}, "sites": [["Ca", "6b", 0, 0.5, 0.5], ["Ru", "8c", 0.1317, 0.1317, 0.1317], ["Ge", "8c", 0.314, 0.314, 0.314]], "relaxed_in": "r²SCAN", "starting_structure": "a calculated one, made by putting other elements into a structure from the Materials Project or the Crystallography Open Database and relaxing it with the learned potential PET-OMat"}, "ground_state": {"method": "r²SCAN", "program": "dft", "energy_above_hull_meV_per_atom": 24, "magnetic_order": "none"}, "notes_on_the_results": {"notes": ["The mean ε₁ first rises through zero at 0.15 eV, but with an ε₂ of 169 that is too damped to count as a plasmon. The lowest zero that is sharp, or has little loss, is the plasmon at 13.78 eV.", "Up to 8 eV, the mean ε₂ of the transitions between bands has local peaks of 12 at 3.0 eV and 11 at 5.0 eV. It is already over 1 at 0.3 eV, the lowest energy that is looked at, so no onset is given. A clear window, in which it stays under 1 just above the plasmon, is looked for only where the plasmon lies under 5 eV.", "Between 0.5 and 5 eV, a small sphere of it in water absorbs with its most prominent peak at 3.92 eV, where its cross-section for each volume is 44 μm² per μm³ and ε is 0.01 + 8.0i. The sphere's plasmon needs ε₁ near −3.5 and a small ε₂."]}, "run_times": {"this_property": ["r²SCAN single point with independent-particle optics (11 atoms, 7×7×7 k-mesh, 174 bands, k·p interpolation between the k-points): 69 s on 4 vCPUs (AMD EPYC)."]}}